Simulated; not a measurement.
{"formula": "Ta6Nb5W", "space_group": "Immm", "property": "plasma frequency and Fermi velocity", "method": {"name": "r²SCAN", "program": "The DFT code and BoltzTraP2 26.3.1", "known_error": "In our tests on 28 metals, its plasma frequencies missed the measured ones by 13% in the median and were mostly too high, most of all in the magnets Fe and FeSn, at 1.7 and 2.6 times the measured."}, "notes": ["BoltzTraP2 interpolated the bands from 8410 irreducible k-points. The sums over the Fermi surface are at 300 K, without spin–orbit coupling. The plasma frequency is Drude's, unscreened. All electrons are taken to have one mean free path λ, which isn't calculated. Correlations that make electrons heavier are left out."], "values": {"plasma_frequency_eV": 7.3, "rms_fermi_velocity_1e5_m_per_s": 5.51, "resistivity_times_mean_free_path_1e-16_ohm_m2": 5.41, "lowest_plasma_frequency_eV": 6.53, "highest_plasma_frequency_eV": 8.05, "resistivity_times_mean_free_path_along_best_axis_1e-16_ohm_m2": 4.43, "resistivity_times_mean_free_path_along_worst_axis_1e-16_ohm_m2": 6.6}, "structure": {"cell": {"a": 4.653, "b": 6.576, "c": 13.975}, "sites": [["Ta", "4g", 0, 0.2558, 0], ["Ta", "8l", 0, 0.247, 0.336], ["Nb", "2b", 0, 0.5, 0.5], ["Nb", "4i", 0, 0, 0.166], ["Nb", "4j", 0.5, 0, 0.3323], ["W", "2c", 0.5, 0.5, 0]], "relaxed_in": "r²SCAN", "starting_structure": "a calculated one from the Alexandria database"}, "ground_state": {"method": "r²SCAN", "program": "dft", "energy_above_hull_meV_per_atom": 14, "magnetic_order": "none"}, "notes_on_the_results": {"notes": ["The plasma frequency is 8.05 eV along b, 7.25 along c and 6.53 along a, with a root mean square of 7.30. On their own k-mesh, these sums have 1.20 states per eV and atom at the Fermi level.", "The resistivity times λ is 4.43 × 10⁻¹⁶ Ω m² along b, 5.63 along c and 6.60 along a, with a harmonic mean of 5.41."]}, "run_times": {"this_property": ["r²SCAN single point with band energies, 21 runs (12 atoms, 192 k-points): from 9 s (bands at 66 k-points) to 44 s (bands at 1,051 k-points) on 16 vCPUs (AMD EPYC), summing to 10 min.", "BoltzTraP2, band interpolation and Boltzmann transport, 5 runs (12 atoms, 14 bands): from 9 s (66 irreducible k-points) to 64 s (2,800 irreducible k-points) on 4 vCPUs (AMD EPYC), summing to 2.0 min.", "BoltzTraP2, band interpolation and Boltzmann transport (12 atoms, 14 bands, 8,410 irreducible k-points): 4.5 min on 32 vCPUs (AMD EPYC).", "Together these used 5.3 vCPU-hours."]}}